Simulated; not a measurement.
{"formula": "Sc2MnRh9", "space_group": "P4/mmm", "property": "altermagnetism and spin splitting", "method": {"name": "r²SCAN", "program": "dft", "known_error": "Its classing of a given order agreed with a second analysis for all 137 antiferromagnets in our tests, so it is as sure as the calculated order and structure."}, "notes": ["In the calculated order, spins are opposed in half of the Mn–Mn pairs at 3.86 Å and in all at 5.46 Å. The real crystal's pattern can be another.", "The remaining notes are on the crystal's structure and ground state.", "r²SCAN can give a metal moments that are too large, or that the real one lacks, and can choose the wrong order."], "structure": {"cell": {"a": 3.862, "c": 11.623}, "sites": [["Sc", "2g", 0, 0, 0.3322], ["Mn", "1a", 0, 0, 0], ["Rh", "1c", 0.5, 0.5, 0], ["Rh", "2e", 0, 0.5, 0.5], ["Rh", "2h", 0.5, 0.5, 0.3304], ["Rh", "4i", 0, 0.5, 0.1592]], "relaxed_in": "r²SCAN", "starting_structure": "a calculated one from the Alexandria database"}, "values": {"is_altermagnet": false, "largest_spin_moment_within_a_sphere_μB": 3.77}, "ground_state": {"method": "r²SCAN", "program": "dft", "energy_above_hull_meV_per_atom": 13, "magnetic_order": "antiferromagnetic"}, "notes_on_the_results": {"notes": ["It isn't an altermagnet, since a translation takes one spin's atoms to the other's, which makes the two spins' bands the same at every k-point. None of the orders that were searched is one."]}}